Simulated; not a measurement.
{"formula": "V3Ir5", "space_group": "Cmmm", "property": "magnetic moments under pressure", "method": {"name": "r²SCAN, from cells of slightly less and more volume with the shape and atoms relaxed, at 0 K", "program": "dft", "known_error": "In our tests of r²SCAN on three strongly magnetic metals, the net moment's fall with pressure was within 12% of the measured one in two of them, but three times too small in YFe₂, and in 29 crystals whose d ln m/d ln V was 1 or more, another meta-GGA found no magnetic order in half, and typically differed by a factor of two in the rest."}, "notes": ["The values leave out spin–orbit coupling.", "The remaining notes are on the crystal's structure and ground state.", "r²SCAN can give a metal moments that are too large, or that the real one lacks, and can choose the wrong order."], "caution": "The crystal's structure or ground state is in some doubt; see the notes after the results.", "values": {"log_moment_slope_with_log_volume": 3.73, "hydrostatic_bulk_modulus_GPa": 310}, "structure": {"cell": {"a": 7.45, "b": 7.731, "c": 3.835}, "sites": [["V", "2a", 0, 0, 0], ["V", "4j", 0, 0.262, 0.5], ["Ir", "2b", 0.5, 0, 0], ["Ir", "4e", 0.25, 0.25, 0], ["Ir", "4h", 0.2405, 0, 0.5]], "relaxed_in": "r²SCAN", "starting_structure": "a calculated one from the Alexandria database"}, "ground_state": {"method": "r²SCAN", "program": "dft", "energy_above_hull_meV_per_atom": 43, "magnetic_order": "antiferromagnetic", "kind_of_order_is_decided_in_this_method": false}, "notes_on_the_results": {"notes": ["With 2% less and more volume (steps of 0.02 in ln V), and the shape and atoms relaxed, in the same magnetic order, the pressure changes by +6.50 and −5.91 GPa, which is a bulk modulus of 310 GPa. Each 1% of volume changes a by 0.33%, b by 0.34% and c by 0.34%.", "The integral of the spin density's size, which is 0.26 μB per atom, changes by −7.49% when squeezed and by +7.44% when stretched, so d ln m/d ln V is 3.73.", "The remaining notes are on the crystal's structure and ground state.", "Another structure of this formula, one built by analogy with a form of V₃Rh₅, in space group Amm2, lies 16 meV per atom below the crystal.", "The magnetic order is undecided, since the lowest states are too close to rank with confidence."]}, "run_times": {"this_property": ["r²SCAN relaxation in a fixed cell, 6 runs (16 atoms, 400 k-points, spin-polarised): from 67 s (3 steps) to 2.8 min (4 steps) on 16 vCPUs (Intel Xeon), summing to 12 min."]}}